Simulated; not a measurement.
{"film": "amorphous Y₂Si₂O₇", "guest": "Bi", "charge": "+1", "method": "Plane-wave PAW DFT in our DFT code, at Γ, in fixed periodic cells with one added atom of the guest. Many starts were proposed by a learned potential, and r²SCAN found every structure here, with a cutoff of 330 eV, coarse grids and a held total spin. Energies are single points at those structures, with a free spin and the program's search for lower electronic states, in r²SCAN, r²SCAN+rVV10 and PBEsol at 570 eV, and in HSE06 and DD-PBE0 at 510 eV. (The cutoffs are smooth, and the program's warnings quote their upper ends, 10% higher.) Another method may prefer another site, spin or path than r²SCAN's. DD-PBE0 is PBE0 with 1/ε∞ of exact exchange, here 0.32. A full shell with a wide gap was tested for a magnetic state only in r²SCAN. There is no spin–orbit coupling, and no thermal or zero-point term. A cell's highest filled and lowest empty Kohn–Sham levels are given where they lie at the guest, shifted for its images, which can put them outside the gap.", "cells": "The film is modelled by 5 periodic cells, with no surface, which were chosen from 8 for a low energy and a wide gap. They were quenched from the melt, with springs to keep hot anions from pairing: 5 by the learned potential NEP89, under 1 GPa, at a median of about 9 K/ps. The learned potential PET-MAD-S 1.6 then annealed each briefly and kept whichever of 210 or more local disturbances lowered it, and r²SCAN+rVV10 relaxed it to zero stress. This record uses 2 of them.", "check_against_measurements": "This film and charge haven't been checked. In the method's main check, which it missed, singly charged ions' barriers in SiO₂ and As₂Se₃ were about a quarter too low. Six looser comparisons were from 56% too low to 31% too high, and four disputed or doubtful measurements were missed by factors of 2 to 9.", "known_errors": "Cells' barriers scatter by a median 21% of their mean. A missed chain leaves a barrier too high, and a missed site too low. Searched twice as hard from another seed, 11 barriers under 2.8 eV moved by a mean of 7% (37% at worst). Higher ones are usually too high: 11 moved by a mean of 12% (39% at worst), mostly downwards. The RPA, at r²SCAN's structures, differed from 113 full shells' barriers by a mean of 4%, and VASP's r²SCAN from 14 barriers by 1%. In cells four times as large, 9 barriers at charge +1 moved by a mean of 1.4%, and 3 other saddles weren't found again. Real films have rarer and deeper traps, and other defects, than a few small cells do.", "film_alone": {"atoms_in_a_cell": {"O": 70, "Si": 20, "Y": 20}, "density_g_per_cm3": 4.04, "r²SCAN_permittivity_at_Γ_as_a_median_of_three_cells": {"static": 10.99, "optical": 3.09}, "gap_at_Γ_eV": {"r²SCAN": 4.9, "r²SCAN+rVV10": 4.79, "PBEsol": 4.26, "HSE06": 6.02, "DD-PBE0": 7.46}}, "definitions": "A cell's barrier is the highest top on the lowest chain of hops found that takes the guest from its lowest site to a site at least 10 Å away, and counts from the lowest site. The search, in r²SCAN, pulled the guest from the low sites in many directions, ran elastic bands between some of them, converged the saddles that mattered, and relaxed to both sides of each. The other methods were run only at the first site and r²SCAN's one or two highest tops, so they can miss their own highest. It's that atom's own barrier, with no field and no other defect. The charge is the whole cell's, and the barrier has no correction for its images. The film's strain energy is that of its atoms as they stand, with the guest taken away, over the untouched film. Its lasting change compares the last site with the first, each emptied and relaxed. Two of the film's atoms count as bonded up to 0.33 Å over their covalent radii's sum, unless both are Si, Ge, B or P and they share two or more N, O or C neighbours. A bond is listed as broken or made only if their distance also changes by over 0.5 Å, and a metal's contacts with metals, Si or Ge aren't listed.", "this_charge's_mean_energy_over_the_stablest_at_mid-gap_eV": {"HSE06": 1.83}, "mean_barrier_eV": {"r²SCAN": 3.69, "r²SCAN+rVV10": 3.7, "PBEsol": 3.29, "HSE06": 3.6, "DD-PBE0": 3.61}, "methods_spread_percent_of_r²SCAN's": 11, "methods_agree_on_the_cells'_order": true, "rates": {"about": "log₁₀ of the rate a second of such a move, from each method's mean barrier, with an assumed prefactor of 10¹³ a second, no field, and the film and the charge unchanged. An error of 0.2 eV is 1.5 powers of ten at 400 °C.", "100 °C": {"r²SCAN": -36.8, "r²SCAN+rVV10": -37.0, "PBEsol": -31.4, "HSE06": -35.6, "DD-PBE0": -35.8, "r²SCAN's_slowest_and_fastest_cells": [-43.0, -30.7]}, "400 °C": {"r²SCAN": -14.6, "r²SCAN+rVV10": -14.7, "PBEsol": -11.6, "HSE06": -14.0, "DD-PBE0": -14.0, "r²SCAN's_slowest_and_fastest_cells": [-18.0, -11.2]}}, "by_cell": {"cell 1": {"search": "9 paths that a learned potential proposed, 191 pulls and 4 bands met 150 sites and 35 converged saddles, in 11,960 force calls, of which the last 5,334 gained little or nothing.", "barrier_eV": {"r²SCAN": 4.14, "r²SCAN+rVV10": 4.15, "PBEsol": 3.69, "HSE06": 4.08, "DD-PBE0": 4.13}, "r²SCAN": {"lowest_site": {"film's_bonds_changed": {"broken": {"Y–O": 6}, "made": {"Y–O": 6}}, "neighbours_Å": "O 2.17, O 2.35, O 2.67, Y 3.55", "guest's_Bader_charge_e": 0.78, "cell's_moment_μB": 0, "highest_filled_level": {"over_the_film's_valence_edge_eV": 2.33, "share_on_the_guest": 0.5}, "lowest_empty_level": {"over_the_film's_valence_edge_eV": 4.06, "share_on_the_guest": 0.43}, "film's_strain_energy_eV": 2.65, "atoms_within_3.6_Å_of_the_guest_xyz": "O 0.76 -1.15 -1.67; O 0.14 1.62 -1.70; O -1.97 1.76 0.45; O 0.58 -2.53 1.77; Y 2.51 0.12 -1.95; O 3.18 -1.18 -0.22; O -2.34 0.14 -2.48; O 1.70 1.65 2.54; Si -0.28 -1.86 3.00; Y -2.21 2.26 -1.62; Y 3.19 0.15 1.56; O -1.81 -1.77 2.54"}, "highest_top": {"distance_from_the_lowest_site_Å": 5.7, "film's_bonds_changed_since_then": {"broken": {"Y–O": 8}, "made": {"Y–O": 8}}, "neighbours_Å": "O 2.22, O 2.40, O 2.48, Y 2.95, Y 3.13", "guest's_Bader_charge_e": 0.77, "cell's_moment_μB": 0, "highest_filled_level": {"over_the_film's_valence_edge_eV": 1.72, "share_on_the_guest": 0.46}, "lowest_empty_level": {"over_the_film's_valence_edge_eV": 3.0, "share_on_the_guest": 0.49}, "film's_strain_energy_eV": 4.05, "atoms_within_3.6_Å_of_the_guest_xyz": "O 1.36 0.16 1.76; O -2.27 -0.50 -0.59; O 2.17 1.10 -0.44; Si 2.64 0.13 0.77; O -1.47 -0.88 2.19; Si -2.38 0.93 -1.38; Y -0.85 -2.65 0.95; O -1.75 2.28 -0.77; Y 0.53 2.60 -1.66; O -1.50 0.59 -2.74; O 3.04 -1.39 0.28; O -0.13 -3.04 -1.54; O -0.48 2.16 2.63; O 1.30 -2.75 1.72"}, "hops": [{"top_eV": 2.75, "neighbours_at_the_top_Å": "O 2.06, O 2.55, O 2.61, Y 3.05", "next_site_eV": 2.49, "neighbours_there_Å": "O 2.10, O 2.40, O 2.52, Y 3.27", "guest_moves_Å": 3.3, "film's_largest_move_Å": 1.4, "lesser_sites_passed": 2}, {"top_eV": 2.81, "neighbours_at_the_top_Å": "O 2.09, O 2.34, O 2.51, O 2.68, Y 3.20", "next_site_eV": 2.64, "neighbours_there_Å": "O 2.14, O 2.37, O 2.53, O 2.74, Y 3.29", "guest_moves_Å": 0.4, "film's_largest_move_Å": 1.1}, {"top_eV": 3.91, "neighbours_at_the_top_Å": "O 2.16, O 2.20, O 2.52, O 2.59, Y 2.79", "next_site_eV": 3.55, "neighbours_there_Å": "O 2.22, O 2.32, O 2.47, O 2.55, O 2.73, Y 3.07", "guest_moves_Å": 1.7, "film's_largest_move_Å": 1.7, "lesser_sites_passed": 2}, {"top_eV": 4.14, "neighbours_at_the_top_Å": "O 2.22, O 2.40, O 2.48, Y 2.95, Y 3.13", "next_site_eV": 1.26, "neighbours_there_Å": "O 2.38, O 2.42, O 2.47, O 2.56", "guest_moves_Å": 3.0, "film's_largest_move_Å": 1.5}, {"top_eV": 3.67, "neighbours_at_the_top_Å": "O 2.36, O 2.42, O 2.43, O 2.44", "next_site_eV": 2.88, "neighbours_there_Å": "O 2.20, O 2.27, Y 3.13", "guest_moves_Å": 4.1, "film's_largest_move_Å": 1.7, "lesser_sites_passed": 2}], "film's_bonds_changed_at_the_end": {"broken": {"Y–O": 11}, "made": {"Y–O": 9}}, "lasting_change_in_the_film_eV": 0.0}}, "cell 2": {"search": "6 paths that a learned potential proposed, 420 pulls (5 of them drawing together atoms of the film that had lost a bond) and 16 bands met 165 sites and 39 converged saddles, in 16,141 force calls, of which the last 7,693 gained little or nothing.", "barrier_eV": {"r²SCAN": 3.24, "r²SCAN+rVV10": 3.25, "PBEsol": 2.89, "HSE06": 3.13, "DD-PBE0": 3.09}, "r²SCAN": {"lowest_site": {"film's_bonds_changed": {"broken": {"Y–O": 22, "Si–O": 2}, "made": {"Y–O": 18, "Si–O": 3}}, "neighbours_Å": "O 2.16, O 2.40, O 2.53, O 2.58", "guest's_Bader_charge_e": 0.73, "cell's_moment_μB": 0, "highest_filled_level": {"over_the_film's_valence_edge_eV": 1.33, "share_on_the_guest": 0.55}, "lowest_empty_level": {"over_the_film's_valence_edge_eV": 3.52, "share_on_the_guest": 0.44}, "film's_strain_energy_eV": 1.6, "atoms_within_3.6_Å_of_the_guest_xyz": "O 0.88 1.76 -0.89; O -1.79 1.29 0.94; O -1.72 -1.55 1.03; O 0.69 -2.44 0.50; Si -0.93 -2.84 0.50; Y -0.36 1.82 2.70; O -0.27 -0.36 3.31; Y 1.46 -1.61 2.56; O -2.22 2.01 -1.66; O -1.17 -3.02 -1.14; Si 1.32 3.17 -0.20; Si -2.58 2.30 -0.10; Y 1.68 -2.75 -1.55"}, "highest_top": {"distance_from_the_lowest_site_Å": 10.4, "film's_bonds_changed_since_then": {"broken": {"Y–O": 20, "Si–O": 3}, "made": {"Y–O": 26, "Si–O": 2}}, "neighbours_Å": "O 2.34, O 2.34, O 2.36, O 2.62, Si 3.19", "guest's_Bader_charge_e": 0.82, "cell's_moment_μB": 0, "highest_filled_level": {"over_the_film's_valence_edge_eV": 2.24, "share_on_the_guest": 0.51}, "lowest_empty_level": {"over_the_film's_valence_edge_eV": 4.11, "share_on_the_guest": 0.29}, "film's_strain_energy_eV": 2.61, "atoms_within_3.6_Å_of_the_guest_xyz": "O 2.17 0.87 0.11; O 0.82 -2.16 -0.38; O -2.14 -0.97 0.20; O -0.25 2.55 -0.55; Si -0.27 2.75 1.06; O -1.66 2.02 1.51; Si 2.22 1.10 1.75; O -0.74 -1.67 -2.44; O -2.35 0.60 -1.97; O 1.05 2.26 1.98; Si -1.22 -0.14 -2.94; Si -1.97 -2.46 0.78; Si -0.20 -2.87 -1.51; Y 1.48 2.23 -1.90; O -0.99 -2.53 2.00; Si 2.45 -2.33 -0.34; O -0.16 1.08 -3.26; O 1.86 0.09 2.94; Y -3.47 0.76 -0.02; O 3.11 -1.49 0.84"}, "hops": [{"top_eV": 1.19, "top_is": "the highest point of a pull or a band, as no saddle converged", "neighbours_at_the_top_Å": "O 2.16, O 2.30, O 2.71, Y 3.34", "next_site_eV": 0.46, "neighbours_there_Å": "O 2.27, O 2.31, Y 3.54", "guest_moves_Å": 1.4, "film's_largest_move_Å": 1.7, "lesser_sites_passed": 1}, {"top_eV": 1.62, "neighbours_at_the_top_Å": "O 2.33, O 2.33", "next_site_eV": 0.32, "neighbours_there_Å": "O 2.25, O 2.44, O 2.48, O 2.62", "guest_moves_Å": 1.3, "film's_largest_move_Å": 1.3, "lesser_sites_passed": 3}, {"top_eV": 2.77, "neighbours_at_the_top_Å": "O 2.16, O 2.38, Y 3.65", "next_site_eV": 1.43, "neighbours_there_Å": "O 2.33, O 2.36, O 2.54, O 2.58, Y 3.07", "guest_moves_Å": 1.9, "film's_largest_move_Å": 1.8, "lesser_sites_passed": 4}, {"top_eV": 2.76, "neighbours_at_the_top_Å": "O 2.16, O 2.19", "next_site_eV": 0.95, "neighbours_there_Å": "O 2.42, O 2.59, O 2.64, O 2.65, O 2.71, Y 3.41", "guest_moves_Å": 2.0, "film's_largest_move_Å": 1.3}, {"top_eV": 3.21, "neighbours_at_the_top_Å": "O 2.13, O 2.20, O 2.66, Y 3.17, Y 3.47", "next_site_eV": 0.34, "neighbours_there_Å": "O 2.38, O 2.47, O 2.49", "guest_moves_Å": 5.5, "film's_largest_move_Å": 2.9, "lesser_sites_passed": 6}, {"top_eV": 3.24, "neighbours_at_the_top_Å": "O 2.34, O 2.34, O 2.36, O 2.62, Si 3.19", "next_site_eV": 2.21, "neighbours_there_Å": "O 2.23, O 2.40, O 2.46, Y 3.83", "guest_moves_Å": 5.1, "film's_largest_move_Å": 1.2, "lesser_sites_passed": 3}], "film's_bonds_changed_at_the_end": {"broken": {"Y–O": 23, "Si–O": 3}, "made": {"Y–O": 30, "Si–O": 3}}, "lasting_change_in_the_film_eV": 0.62}}}, "run_times": ["further relaxations at one charge, in r²SCAN at the searches' cutoff, in our DFT code, 2 runs (111 atoms): 66 to 77 s each on one H100.", "a stretch of the search for hops, in r²SCAN at the searches' cutoff, in our DFT code, 4 runs (111 atoms): 340 to 1,524 s each on one H100.", "searches for saddles and their ends with a learned potential, and not DFT, 4 runs (111 atoms): 176 to 607 s each on one shared H100.", "saddles from proposed paths, in r²SCAN at the searches' cutoff, in our DFT code, 2 runs (111 atoms): 116 to 274 s each on one H100.", "single points in r²SCAN, with the search for lower states, in our DFT code, 7 runs (110 to 111 atoms): 227 to 1,207 s each on 8 vCPUs (AMD EPYC 9755).", "single points in r²SCAN, then r²SCAN+rVV10, then PBEsol, with the search for lower states, in our DFT code, 5 runs (111 atoms): 396 to 614 s each on 8 vCPUs (AMD EPYC 9755).", "single points in HSE06, then DD-PBE0, with the search for lower states, in our DFT code, 5 runs (111 atoms): 39 to 47 s each on one H100.", "relaxations of the film with the guest taken out, in r²SCAN at the searches' cutoff, in our DFT code, 2 runs (110 atoms): 569 to 605 s each on 4 vCPUs (AMD EPYC 9755).", "bands that could complete a lower chain, in r²SCAN at the searches' cutoff, in our DFT code (111 atoms): 105 s on one H100."]}